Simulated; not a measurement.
{"material": "amorphous Ta₀.₆Al₀.₄O₂.₁ on InGaAs₂", "family": "amorphous insulators on silicon, germanium and other cubic channels", "design": {"channel": "InGaAs2", "host": "Ta", "guest": "Al", "share": 0.4, "nitrogen": 0}, "what": "band alignment of amorphous Ta₀.₆Al₀.₄O₂.₁ and InGaAs₂(001), as the mean of 10 stacks", "method": "A stack is periodic, with two abrupt interfaces on InGaAs₂(001), and has no native oxide, interlayer, hydrogen or fixed charge. Both of the channel's faces end in Ga and In. The insulator has just enough extra anions to take the electrons of the faces' cut bonds. The channel is an unstrained, ordered cell of eight atoms, and not a random alloy. The insulator was melted and quenched between the faces by the learned potential PET-MAD, with every mass set to 25 u, under restraints that keep the channel whole, its back bonds free of anions, the anions apart and the film unpolarised. Then r²SCAN relaxed it for up to about eight steps at one k-point, with the channel's inner planes held, and lined up the two sides by the potentials at their atoms. The insulator's edges are medians over 6 cells of the glass alone, which PET-MAD quenched and r²SCAN relaxed. They are from PBE0 with 1/ε∞ of exact exchange, in one snapshot of PET-MAD's zero-point and 300 K vibrations. The channel's edges are HSE06's at r²SCAN's lattice, with the valence edge raised as spin–orbit coupling raises r²SCAN's. The code is our DFT code, but for the channel's lattice and spin–orbit shift and the glass's ε∞, which are VASP's. The optical permittivity is from r²SCAN in VASP.", "check_against_measurements": {"summary": "This method failed its check, against internal photoemission from one group on 12 channels and photoemission from seven groups on silicon. Between channels, a change in the insulator's conduction edge over the channel's valence edge was 0.68 eV off (root mean square), where 0.5 was allowed and predicting no change gives 0.70. A change of insulator was 0.69 eV off for electrons, against 0.64, and 0.87 for holes, against 0.92. Without silica, both were about twice as far off as predicting no change. Against internal photoemission, the conduction edges of insulators other than silica lay 0.5 eV too low on silicon, on average, and 0.5 eV too high on germanium. Barriers for holes were 0.7 eV too high on average, and Al₂O₃'s and HfO₂'s on silicon 0.9 to 2.3 eV too high. Nine of the alloy channels weren't compared, SiGe among them. The channel's gap, which the barrier for electrons subtracts, is unchecked, as are the density, the permittivity and the bonds.", "properties": {}}, "caveats": ["The potential feels no long-range field, and it sets where the ions near the interface end up, and so the interface's dipole. Melting eight pairs again in r²SCAN moved their mean barriers by up to 0.7 eV, and the standard errors leave that out.", "A stack has a gap if r²SCAN gives it over 0.3 eV at its one k-point. The others are averaged in, and the mean is unsound if they are the majority.", "By our own rule, a cell is partly crystallised if its cations' strongest Bragg peak is over half a perfect crystal's. Glassy ones have 0.15 to 0.4 of it, and some lie between.", "The hybrid's gaps of these glasses can miss those of real films by about 2 eV either way. Silica's is 9.9 eV against a measured 8.9 (Afanas'ev and Stesmans, 2000)."], "percent_of_stacks_with_a_gap": 100.0, "channel_gap_ev": 0.52, "values": {"electron_barrier_ev": 2.43, "hole_barrier_ev": 3.416, "insulator_gap_ev": 6.367, "density_g_cm3": 5.587, "optical_permittivity": 3.299}, "standard_errors_of_sampling": {"electron_barrier_ev": 0.112, "hole_barrier_ev": 0.092, "insulator_gap_ev": 0.1, "density_g_cm3": 0.098, "optical_permittivity": 0.056}, "standard_deviation_between_stacks_ev": 0.259, "with_the_glass_edges_from": {"r2scan": {"electron_barrier_ev": 1.562, "hole_barrier_ev": 2.166}, "hse06": {"electron_barrier_ev": 1.913, "hole_barrier_ev": 2.894}, "dielectric_dependent_pbe0_at_rest": {"electron_barrier_ev": 2.43, "hole_barrier_ev": 3.618}}, "partly_crystallised_but_counted_with_the_rest": {"stacks": "0 of 10", "cells_of_the_glass": "0 of 6"}, "definitions": "The barrier for holes is the channel's valence edge less the insulator's, and that for electrons is the insulator's conduction edge less the channel's. By our own rule, the glass's valence edge passes over one filled level for every 20 anions, which in oxides usually puts it 0.2 to 0.7 eV under the highest, and with nitrogen can put it further. Its conduction edge passes over up to as many empty levels that are spread over fewer than ten atoms.", "run_times": ["r²SCAN and HSE06 on the channel's crystal in our DFT code (8 atoms): 279 s on 16 vCPUs (AMD EPYC).", "melt, quench and vibrations of the glass with PET-MAD, 6 runs (105 atoms): 1,544 to 1,998 s each on 4 vCPUs (AMD EPYC, Intel Xeon).", "r²SCAN relaxation of the glass in our DFT code, 6 runs (105 atoms): 143 to 488 s each on 16 vCPUs (AMD EPYC).", "levels of the glass in our DFT code, once with HSE06 and twice with dielectric-dependent PBE0, 6 runs (105 atoms): 181 to 343 s each on 16 vCPUs (AMD EPYC).", "melt and quench of the insulator on the channel with PET-MAD, 10 runs (249 atoms): 1,349 to 2,766 s each on 16 vCPUs (AMD EPYC).", "r²SCAN relaxation of the stack in our DFT code, 10 runs (249 atoms): 269 to 1,065 s each on 16 vCPUs (AMD EPYC, Intel Xeon)."]}